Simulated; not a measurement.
{"material": "amorphous Ge₃₉S₆₁", "nominal_atomic_percent": {"Ge": 39.0, "S": 61.0}, "how_its_cells_were_made": "A learned potential (a NEP) cooled 6 melts of about 100 atoms (starting temperature 1200 K) at 0.7 K/ps, under 0.3 GPa, and another, PET-MAD, annealed them. VASP, in r²SCAN+rVV10 without spin, then relaxed each glass's atoms and volume at 0 K. The melts were cooled under a load, which was chosen to bring six trial glasses near their measured densities. So fast a quench leaves more disorder than a real glass has, and the composition may really crystallise or unmix.", "cell": "Number 4 of 6. One cell's values scatter about the glass's.", "atoms_in_the_cell": {"Ge": 39, "S": 61}, "structure": {"method": "A learned potential's quench, last relaxed in r²SCAN+rVV10 by our DFT code.", "cubic_cell_side_angstrom": 13.859, "positions_angstrom": {"Ge": [[2.24, 7.17, 5.51], [1.04, 6.64, 13.85], [0.2, 11.78, 9.79], [8.0, 9.82, 7.81], [6.44, 2.32, 6.37], [3.72, 1.75, 4.39], [1.24, 9.07, 13.2], [0.56, 8.85, 4.63], [1.38, 1.21, 10.62], [2.92, 6.04, 10.95], [11.29, 0.27, 6.57], [7.47, 7.66, 9.78], [8.05, 13.25, 7.44], [11.36, 3.21, 0.61], [3.65, 9.84, 3.93], [4.13, 10.32, 0.39], [10.15, 10.71, 1.91], [8.34, 7.56, 2.51], [6.52, 5.39, 11.34], [12.69, 2.92, 9.32], [8.05, 4.61, 0.7], [11.54, 10.41, 6.99], [5.13, 2.12, 10.98], [9.94, 0.88, 10.09], [0.63, 5.54, 8.58], [12.82, 8.94, 2.59], [4.76, 2.46, 1.13], [7.82, 13.44, 12.53], [6.73, 10.66, 2.53], [13.62, 8.81, 8.61], [3.86, 12.87, 9.45], [4.61, 13.58, 13.27], [13.02, 11.46, 13.69], [12.15, 0.84, 13.02], [11.4, 3.15, 4.47], [1.9, 2.38, 7.37], [12.4, 6.22, 1.86], [7.64, 4.5, 4.03], [4.12, 4.08, 4.98]], "S": [[8.6, 9.56, 9.96], [8.28, 3.5, 5.9], [10.52, 1.14, 0.67], [6.58, 3.95, 13.02], [9.13, 13.65, 5.61], [2.3, 0.74, 5.74], [6.02, 7.55, 11.48], [13.37, 7.02, 9.87], [2.06, 12.74, 10.95], [3.27, 12.35, 0.69], [1.52, 10.08, 8.87], [5.1, 11.55, 3.78], [6.4, 0.41, 0.54], [1.79, 10.75, 4.73], [0.01, 13.49, 13.78], [9.71, 8.65, 1.14], [12.05, 1.07, 4.41], [4.72, 4.47, 10.37], [4.92, 3.82, 7.04], [12.68, 12.07, 6.29], [5.88, 1.08, 4.62], [13.12, 4.32, 7.37], [11.72, 10.85, 3.42], [6.34, 10.3, 0.34], [5.56, 5.25, 3.71], [12.91, 8.51, 6.42], [2.23, 6.91, 7.74], [8.4, 1.58, 11.5], [10.06, 4.89, 13.71], [0.26, 1.01, 8.47], [7.13, 8.87, 3.79], [9.54, 9.91, 6.17], [3.48, 1.41, 9.38], [10.81, 11.53, 13.76], [6.79, 7.94, 7.67], [0.57, 10.33, 1.22], [9.22, 6.11, 3.94], [3.47, 8.84, 1.92], [10.42, 2.51, 8.7], [4.23, 8.15, 5.28], [8.1, 3.08, 2.32], [13.52, 10.16, 11.91], [12.61, 3.68, 2.37], [3.55, 1.7, 12.93], [8.47, 12.04, 2.52], [12.84, 2.93, 12.82], [11.74, 13.75, 11.07], [12.79, 6.22, 13.37], [2.78, 5.45, 13.23], [3.09, 1.37, 2.32], [2.16, 5.06, 4.73], [11.74, 9.93, 9.15], [7.02, 6.53, 1.06], [0.91, 6.58, 2.17], [1.52, 4.29, 10.16], [6.79, 1.11, 8.2], [3.28, 9.55, 12.35], [8.33, 5.6, 10.07], [9.4, 12.77, 9.15], [6.62, 11.52, 7.42], [5.5, 12.78, 11.4]]}}, "density": {"method": "The volume that VASP's r²SCAN+rVV10 gave after the learned potential's quench.", "known_error": "It was about 4% under the measured density in 32 chalcogenide glasses and films.", "g_per_cm3": 2.99}, "thermal_conductivity": {"method": "Calculated by the harmonic theory of Allen and Feldman, in r²SCAN+rVV10 without spin, by our plane-wave PAW DFT code. That relaxed the cell's atoms again at its volume, to 0.003 eV/Å, and found its force constants by perturbation theory, at 300 eV and Γ. They were interpolated to 4×4×4 wavevectors, with the long-ranged forces of the Born charges. A mode's diffusivity sums its couplings to the others by the heat flux, and we gave that sum's delta function a Gaussian's standard deviation of 0.57 meV, which is four spacings of the lower half of the modes. The modes have Bose–Einstein statistics, and the structure is frozen at every temperature. Anharmonicity, the long free paths of sound waves, any electrons' heat and a film's interfaces are left out.", "known_error": "It usually reads low, and it failed its check on changes. For about 35 chalcogenide glasses and films at room temperature, it gave a median of about 0.75 of the measured value, and 0.6 to 1.15 for eight in ten. Most bulk selenides read about 0.7, as did Ge₂Sb₂Te₅, the best-measured film, while one laboratory's films and two Te-rich glasses mostly read high. It followed the changes among bulk Ge–Ga–Se glasses, but among like tellurides it did worse than assuming none. Other temperatures are unchecked, and many such glasses soften or crystallise below 600 K.", "at_300_k_w_per_m_k": 0.241, "along_x_y_and_z_at_300_k_w_per_m_k": [0.238, 0.266, 0.218], "by_temperature_w_per_m_k": {"100 K": 0.193, "150 K": 0.216, "200 K": 0.229, "250 K": 0.236, "300 K": 0.241, "400 K": 0.246, "500 K": 0.248, "600 K": 0.249}}, "dielectric_response": {"method": "Perturbation theory in r²SCAN+rVV10 by our DFT code, on one shifted k-point, with the ions' part from the harmonic modes at Γ. One soft mode can dominate that part in a cell.", "known_error": "These weren't checked against measurements, and defect levels in a quenched cell's gap can inflate them. In 99 chalcogenide cells the electronic constant was a median 6% above that of a method in VASP, and the static one 9%.", "electronic_dielectric_constant": 5.63, "static_dielectric_constant": 9.28, "mean_born_charges_e": {"Ge": 2.45, "S": -1.57}}, "run_times": ["r²SCAN+rVV10 relaxation, perturbation theory with a field and Allen–Feldman sums in our DFT code (100 atoms): 564 s on 16 vCPUs (AMD EPYC)."]}